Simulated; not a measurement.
{"formula": "Ra2AmOsO6", "space_group": "Fm-3m", "property": "band gap", "method": {"name": "HSE06, without phonons or spin–orbit coupling", "program": "our DFT code", "known_error": "We have no test on such magnets, and in our tests on four magnetic dioxides of actinides HSE06 missed the measured gap by 0.3 eV on average."}, "notes": ["The least direct gap is taken within one spin.", "With americium this gap may depend on the code: in our one test, of its diiodide, VASP's was 0.4 eV narrower than our DFT code's.", "HSE06 with spin–orbit coupling isn't set up here for magnets.", "Spin–orbit coupling, which is left out, splits a partly filled f shell, and may change this gap markedly.", "The remaining notes are on the crystal's structure and ground state.", "Nearly all the compounds of Am and Ra from which the hull is built are copies of like elements' compounds, so a missing competing phase is likelier than usual.", "A partly filled 5f shell has several states in r²SCAN, and a calculation can end in one that is up to 0.1 eV per atom above the lowest, with another gap and another ranking of the magnetic orders. In our tests against measurement, r²SCAN bound trivalent americium too weakly, by about 0.8 eV for each Am atom, and tetravalent by 0.4. So it can make americium divalent where it really isn't.", "The ground state's moments on americium are the spins alone, without the orbital moments that spin–orbit coupling brings. In trivalent americium, the usual kind, the orbital moment cancels the spin, so americium may really have no moment.", "r²SCAN puts the filled 5f levels of americium too high and the empty ones too low, which can close a gap, and then makes its magnetic order unreliable.", "Without a U, r²SCAN can turn an insulating oxide or halide with moments into a metal.", "The magnetic orders were compared without spin–orbit coupling, which is strong on Os, and can change which is lowest.", "r²SCAN can give a metal moments that are too large, or that the real one lacks, and can choose the wrong order."], "caution": "Some of these results are doubtful; see the notes after them.", "values": {"band_gap_eV": 1.26, "gap_type": "indirect", "valence_top_at": "Γ", "conduction_bottom_at": "X", "least_direct_gap_eV": 1.39, "least_direct_gap_at": "X", "band_gap_with_spin_orbit_eV": null}, "structure": {"cell": {"a": 8.552}, "sites": [["Ra", "8c", 0.25, 0.25, 0.25], ["Am", "4a", 0, 0, 0], ["Os", "4b", 0.5, 0.5, 0.5], ["O", "24e", 0.268, 0, 0]], "relaxed_in": "r²SCAN", "starting_structure": "a guess, made by putting other elements into another crystal's structure, with its cell estimated from like compounds, by learned potentials and a fit to DFT's volumes"}, "ground_state": {"method": "r²SCAN", "program": "our DFT code", "energy_above_hull_meV_per_atom": 0, "band_gap_eV": 0.0, "band_gap_with_spin_orbit_eV": 0.0, "magnetic_order": "ferrimagnetic"}, "notes_on_the_results": {"notes": ["Both edges belong to the majority spin.", "HSE06's state is the lower of two that were found with the d or f orbitals filled differently, by 3 meV per atom.", "HSE06 can hold up moments and open a false gap in a compound of a 4d or 5d metal that is really a metal, as many ruthenates and molybdates are.", "The structure was relaxed as a metal's, since r²SCAN leaves it no gap.", "The remaining notes are on the crystal's structure and ground state.", "A distortion to a lower symmetry strains the crystal by up to 1.2% and shifts atoms by up to 0.02 Å, which is averaged out in the structure that is given.", "Spin–orbit coupling takes the ground state's density of states at the Fermi level from 0.05 to 0.10 per eV per atom."]}, "run_times": {"this_property": ["Our DFT code, HSE06 single point with band energies, 2 runs (10 atoms, 5×5×5 k-mesh, bands at 6 k-points, spin-polarised): 9.7 to 11 min each on 32 vCPUs (Intel Xeon).", "Our DFT code, PBEsol+U single point, 2 runs (10 atoms, 16 k-points, spin-polarised): 9 s each on 4 vCPUs (Intel Xeon).", "Our DFT code, PBEsol+U search for the lowest filling of the orbitals (10 atoms, 16 k-points, spin-polarised, light settings): 50 s on 4 vCPUs (Intel Xeon).", "Together these used 11 vCPU-hours."]}}